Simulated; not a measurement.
{"title": "Cl* + H* → HCl(g), at two bonded surface atoms (In–Cl and P–H) on InP(110)", "sort": "recombinative desorption", "process": "epitaxy on InP from the vapour, or its doping, pretreatment or contamination", "equation": "Cl* + H* → HCl(g)", "surface": "InP(110): unreconstructed, and the face of cleavage rather than the usual one of growth. It is clean but for the reacting site. The site is two bonded surface atoms (In and P), of which the first bears Cl and the second H. In the equation, * marks a group on the surface.", "series": [{"series": "recombinative desorption, as the reaction changes (crystal: InP; face: (110); cover of the other sites: none; site: two bonded surface atoms)", "what_changes": "the reaction", "here": "Cl* + H* → HCl(g), at two bonded surface atoms (In–Cl and P–H)"}, {"series": "recombinative desorption, as the face changes (reaction: Cl* + H* → HCl(g); crystal: InP; cover of the other sites: none)", "what_changes": "the face", "here": "(110), at two bonded surface atoms (In–Cl and P–H)"}, {"series": "recombinative desorption, as the crystal changes (reaction: Cl* + H* → HCl(g); face: (110); cover of the other sites: none; site: two bonded surface atoms)", "what_changes": "the crystal", "here": "InP, at two bonded surface atoms (In–Cl and P–H)"}, {"series": "recombinative desorption, as the site changes (reaction: Cl* + H* → HCl(g); crystal: InP; face: (110); cover of the other sites: none)", "what_changes": "the site", "here": "at two bonded surface atoms (In–Cl and P–H)"}], "method": {"slab": "The slab has 5 atomic layers, and was built at the bulk's r²SCAN+rVV10 lattice constants. Its lowest layer is held, as is the underside's ending of H. The top's reconstruction and cover were chosen, and weren't tested against others. For this record DFT relaxed all but the 24 held atoms of the slab's 74 (In₃₀P₃₀H₁₃Cl), in a periodic cell of 12.49 by 11.77 Å at 90° (1.47 nm²) that is 25 Å high.", "dft": "Plane-wave PAW DFT in our DFT code, with a cutoff of 510 eV (around which the plane waves fade out), a 2×2 mesh of k-points shifted from Γ by 0.5 and 0.5 of a step, Gaussian smearing of 0.02 eV and a dipole correction. Each gas is one molecule in a box, at the same cutoff. Structures were converged on r²SCAN+rVV10's own forces, to 0.03 eV/Å unless a doubt says otherwise, by our optimiser, in which a learned potential only chooses the next point. Each energy is then a single point with a search for lower electronic states, magnetic ones included. The values in HSE06-D3(BJ), rev-vdW-DF2, RPBE and ωB97M-V are such single points on r²SCAN+rVV10's structures, and not those methods' own minima or saddles. RPBE has no dispersion term, so can put a state that dispersion binds, as it does a large adsorbed molecule, far too high.", "search": "Paths were searched with the potential PET-MAD (PET-MAD-S 1.6, learned from r²SCAN without spin), with D3(BJ) added. From 1 choice of reacting atoms it relaxed 95 poses with the bonds half made, tried to climb from 1 of them to saddles, and drove the bonds from 10 other starts, and found 11 paths, repeats included. One of the lowest paths was then tried in DFT. Each saddle has a negative curvature in DFT, and was followed down on both sides. A lower path, or another reaction altogether, may exist.", "zero_point_terms": "They are harmonic, from the vibrations of 8 atoms at and around the reacting bonds, with all the others held. Each is for r²SCAN+rVV10's own states, and needn't suit a method whose value is between others.", "warnings": "The optimiser's points go through the program's interface for dynamics, which can warn of a trajectory's energy whenever the search jumps to an unrelated structure. A real change of electronic state at a given structure shows against its single point, and is then listed as a doubt."}, "known_errors": ["This sort of step missed our check against measurements. Against 6 measured barriers to the desorption of H₂ from Si, Ge and diamond, and of HCl and HBr from Ge, with zero-point terms added and the lowest of our mechanisms for each, r²SCAN+rVV10 was off by 0.33 eV on average (15% of their mean size), and too high in 4. On the same structures the error was 0.34 eV (15%) in HSE06-D3(BJ), 0.43 eV (19%) in rev-vdW-DF2, 0.49 eV (21%) in RPBE. Of 8 differences over 0.3 eV between those cases, r²SCAN+rVV10 had the right sign in 8, and was off by 0.63 eV (39%) on average. Most of the references rest on desorption peaks with an assumed prefactor, and are uncertain by about 15%. The largest misses, on diamond, are each for one mechanism. ", "In 94 random steps of this kind, a second search with two to four times the tries found a path more than 0.1 eV lower, or one with no barrier, in 6, where barriers averaged 1.0 eV. Six slower ones hadn't ended, and neither search can find a mechanism that wasn't among its routes.", "On our structures, mostly of non-metals, VASP's single points repeated 133 of r²SCAN+rVV10's barriers to 0.008 eV on average (1% of their mean size), and 159 reaction energies to 0.012 eV (1%). A finer k-mesh moved such values by under 0.01 eV on average (under 1%), and by 0.17 eV at most.", "Energies are electronic ones, extrapolated to no smearing, with no zero-point, thermal or entropy terms and no spin–orbit coupling. They hold for this slab and coverage, and the slab's size wasn't varied for this case."], "reacting_bonds": {"site_and_mechanism": "the two groups join and leave", "bonds_to_form": ["Cl74–H73"], "bonds_to_break": ["P4–H73"], "bonds_free_to_break_or_stay": ["In8–Cl74"]}, "outcome": "One saddle was found on the path. The path's largest rise is from the surface before the step to the products apart.", "values": [{"quantity": "barrier", "definition": "The energy of the saddle less that of the surface before the step.", "eV": {"r²SCAN+rVV10": 1.35, "HSE06-D3(BJ)": 1.42, "rev-vdW-DF2": 1.28, "RPBE": 1.25, "ωB97M-V": 1.65}, "agreement": "The slab's 4 methods with dispersion span 0.37 eV, or 27% of r²SCAN+rVV10's value.", "zero_point_term_to_add_eV": {"r²SCAN+rVV10": -0.11}}, {"quantity": "reverse barrier", "definition": "The energy of the saddle less that of the path's end.", "eV": {"r²SCAN+rVV10": 0.18, "HSE06-D3(BJ)": 0.24, "rev-vdW-DF2": 0.2, "RPBE": 0.22, "ωB97M-V": 0.46}, "agreement": "The slab's 4 methods with dispersion span 0.28 eV, or 156% of r²SCAN+rVV10's value.", "zero_point_term_to_add_eV": {"r²SCAN+rVV10": -0.08}}, {"quantity": "largest rise", "definition": "Each method's own largest rise from one state to a later one, between the reactants and the products, among the states that it calculated. In r²SCAN+rVV10 it's from the surface before the step to the products apart.", "eV": {"r²SCAN+rVV10": 1.53, "HSE06-D3(BJ)": 1.56, "rev-vdW-DF2": 1.36, "RPBE": 1.25, "ωB97M-V": 1.65}, "agreement": "The slab's 4 methods with dispersion span 0.29 eV, or 19% of r²SCAN+rVV10's value.", "zero_point_term_to_add_eV": {"r²SCAN+rVV10": -0.06}}, {"quantity": "reaction energy", "definition": "The energy of the products apart less that of the surface before the step. It's negative where the step releases energy. The surface after is the lowest of 2 relaxed forms.", "eV": {"r²SCAN+rVV10": 1.53, "HSE06-D3(BJ)": 1.56, "rev-vdW-DF2": 1.36, "RPBE": 0.99, "ωB97M-V": 1.56}, "agreement": "The slab's 4 methods with dispersion agree on the sign, and span 0.20 eV, or 13% of r²SCAN+rVV10's value. RPBE, without dispersion, has the same sign as r²SCAN+rVV10.", "zero_point_term_to_add_eV": {"r²SCAN+rVV10": -0.06}}, {"quantity": "reaction energy before anything leaves", "definition": "The energy of the path's end less that of the surface before the step.", "eV": {"r²SCAN+rVV10": 1.16, "HSE06-D3(BJ)": 1.18, "rev-vdW-DF2": 1.08, "RPBE": 1.03, "ωB97M-V": 1.19}, "agreement": "The slab's 4 methods with dispersion agree on the sign, and span 0.11 eV, or 9% of r²SCAN+rVV10's value. RPBE, without dispersion, has the same sign as r²SCAN+rVV10.", "zero_point_term_to_add_eV": {"r²SCAN+rVV10": -0.03}}, {"quantity": "desorption energy of what leaves", "definition": "The energy of the products apart less that of the path's end. It includes the surface's relaxation afterwards, and no barrier to it was searched for.", "eV": {"r²SCAN+rVV10": 0.36, "HSE06-D3(BJ)": 0.38, "rev-vdW-DF2": 0.28, "RPBE": -0.04, "ωB97M-V": 0.37}, "agreement": "The slab's 4 methods with dispersion agree on the sign, and span 0.10 eV, or 28% of r²SCAN+rVV10's value. RPBE, without dispersion, has the opposite sign to r²SCAN+rVV10.", "zero_point_term_to_add_eV": {"r²SCAN+rVV10": -0.04}}], "rate_constants": {"about": "log₁₀ of rates in s⁻¹ over one saddle at one site, by harmonic transition-state theory. Each takes its method's energies, and r²SCAN+rVV10's quantum vibrations of the atoms that the zero-point terms cover, with those under 50 cm⁻¹ raised to that. The spread is that of the methods with dispersion. It isn't the whole error, since tunnelling, other paths, anharmonic motion and the other atoms' entropy are left out. None is given where a barrier is too low for the theory, or from a molecule that the method binds by under 3kT. They haven't been checked against measurements, and aren't rates of growth or etching.", "tables": [{"of": "From the surface before the step over the saddle. The products lie above this saddle, so the whole step can be far slower.", "rates": [{"celsius": 400, "log10_per_second": {"r²SCAN+rVV10": 3.5, "HSE06-D3(BJ)": 2.9, "rev-vdW-DF2": 4.0, "RPBE": 4.2, "ωB97M-V": 1.2}, "spread_in_decades": 2.8}, {"celsius": 550, "log10_per_second": {"r²SCAN+rVV10": 5.2, "HSE06-D3(BJ)": 4.7, "rev-vdW-DF2": 5.6, "RPBE": 5.8, "ωB97M-V": 3.4}, "spread_in_decades": 2.2}, {"celsius": 700, "log10_per_second": {"r²SCAN+rVV10": 6.4, "HSE06-D3(BJ)": 6.0, "rev-vdW-DF2": 6.8, "RPBE": 6.9, "ωB97M-V": 4.8}, "spread_in_decades": 2.0}]}, {"of": "Backwards from the path's end over the saddle. The molecule can desorb instead, so this doesn't rank gases by how readily they react.", "rates": [{"celsius": 400, "log10_per_second": {"r²SCAN+rVV10": 11.0, "HSE06-D3(BJ)": 10.5, "rev-vdW-DF2": 10.9, "RPBE": null, "ωB97M-V": 8.9}, "spread_in_decades": 2.1}, {"celsius": 550, "log10_per_second": {"r²SCAN+rVV10": 11.1, "HSE06-D3(BJ)": 10.7, "rev-vdW-DF2": 11.0, "RPBE": null, "ωB97M-V": 9.4}, "spread_in_decades": 1.7}, {"celsius": 700, "log10_per_second": {"r²SCAN+rVV10": 11.2, "HSE06-D3(BJ)": 10.9, "rev-vdW-DF2": null, "RPBE": null, "ωB97M-V": 9.8}}]}]}, "states": {"about": "All of these are r²SCAN+rVV10's, unless a key names another method. An atom's number is its place in the cell, and a bonded neighbour is any atom within about 1.3 times the sum of the covalent radii, which at a saddle can be a mere contact. Energies count from the surface before the step, with any arriving gas far away. An imaginary wavenumber is from DFT's curvature along a direction that the optimiser's model gave, so its size is a lower limit. Stiff vibrations are the harmonic ones above 1300 cm⁻¹, of the atoms around the reacting bonds alone. A slab's gap and edges are those of the whole thin slab at its k-points, surface states and underside included, so they aren't the material's own. Those points omit Γ, so they can overstate even the slab's gap, and serve only to compare states. Where a molecule has no bound empty level, its LUMO is a state of its box. The dipole is the whole cell's, and is positive where its positive end is on top.", "in_order": [{"state": "the surface before the step", "is": "a minimum", "energy_eV": 0.0, "lengths_Å": {"Cl74–H73": 4.28, "P4–H73": 1.42, "In8–Cl74": 2.38}, "stiff_vibrations_per_cm": [2400], "bonded_neighbours_Å": {"P4": "H73 1.42, In7 2.54, In16 2.57, In8 2.63", "In8": "Cl74 2.38, P5 2.52, P20 2.55, P4 2.63", "H73": "P4 1.42", "Cl74": "In8 2.38"}, "bader_charges_e": {"P4": -0.15, "In8": 1.14, "H73": -0.48, "Cl74": -0.64}, "gap_eV": {"r²SCAN+rVV10": 2.02, "HSE06-D3(BJ)": 2.45}, "band_edges_from_the_vacuum_eV": {"r²SCAN+rVV10": {"highest_filled": -5.91, "lowest_empty": -3.88}, "HSE06-D3(BJ)": {"highest_filled": -6.13, "lowest_empty": -3.69}}, "dipole_e_Å": -0.27}, {"state": "the path's start", "is": "a minimum", "energy_eV": 0.0, "lengths_Å": {"Cl74–H73": 4.28, "P4–H73": 1.42, "In8–Cl74": 2.38}}, {"state": "the saddle", "is": "a saddle", "energy_eV": 1.35, "lengths_Å": {"Cl74–H73": 1.57, "P4–H73": 1.73, "In8–Cl74": 2.67}, "angles_deg": {"P4–H73–Cl74": 146, "In8–Cl74–H73": 67}, "imaginary_wavenumber_per_cm": 610, "bonded_neighbours_Å": {"P4": "H73 1.73, In7 2.50, In16 2.55, In8 2.56", "In8": "P20 2.51, P5 2.52, P4 2.56, Cl74 2.67", "H73": "Cl74 1.57, P4 1.73", "Cl74": "H73 1.57, In8 2.67"}, "bader_charges_e": {"P4": -0.86, "In8": 1.01, "H73": 0.24, "Cl74": -0.5}, "gap_eV": {"r²SCAN+rVV10": 2.02, "HSE06-D3(BJ)": 2.43}, "dipole_e_Å": -0.19}, {"state": "the path's end", "is": "a minimum", "energy_eV": 1.16, "lengths_Å": {"Cl74–H73": 1.29, "P4–H73": 3.15, "In8–Cl74": 2.92}, "stiff_vibrations_per_cm": [2868], "bonded_neighbours_Å": {"P4": "In7 2.51, In8 2.52, In16 2.56", "In8": "P5 2.51, P20 2.52, P4 2.52, Cl74 2.92", "H73": "Cl74 1.29", "Cl74": "H73 1.29, In8 2.92"}, "bader_charges_e": {"P4": -0.88, "In8": 0.93, "H73": 0.32, "Cl74": -0.3}, "gap_eV": {"r²SCAN+rVV10": 1.99, "HSE06-D3(BJ)": 2.4}, "dipole_e_Å": 0.18}, {"state": "the surface after the step", "is": "a minimum", "bonded_neighbours_Å": {"P4": "In7 2.51, In8 2.51, In16 2.57", "In8": "P5 2.51, P4 2.51, P20 2.52"}, "bader_charges_e": {"P4": -0.83, "In8": 0.87}, "gap_eV": {"r²SCAN+rVV10": 1.96, "HSE06-D3(BJ)": 2.37}, "band_edges_from_the_vacuum_eV": {"r²SCAN+rVV10": {"highest_filled": -5.62, "lowest_empty": -3.65}, "HSE06-D3(BJ)": {"highest_filled": -5.82, "lowest_empty": -3.45}}, "dipole_e_Å": -0.02}, {"state": "the leaving gas", "is": "a molecule of HCl", "lengths_Å": {"Cl74–H73": 1.28}, "stiff_vibrations_per_cm": [2969], "bonded_neighbours_Å": {"H73": "Cl74 1.28", "Cl74": "H73 1.28"}, "bader_charges_e": {"H73": 0.29, "Cl74": -0.29}, "homo_lumo_gap_eV": {"r²SCAN+rVV10": 7.77, "HSE06-D3(BJ)": 8.29}}]}, "structures": {"about": "Positions in Å of the reacting groups and the atoms that hold them, with the vacuum along +z. The slab is periodic in its plane, so two bonded atoms may be printed a cell apart. The minima and saddles are r²SCAN+rVV10's.", "the path's start": "P4 2.11 4.43 15.59; P5 6.26 4.09 16.02; In7 -0.18 5.48 15.31; In8 4.38 5.75 15.74; In16 2.10 2.80 13.60; P20 4.18 7.24 13.68; H73 1.97 3.56 16.69; Cl74 4.10 7.15 17.64", "the saddle": "P4 2.07 4.23 15.77; P5 6.25 4.14 15.98; In7 -0.07 5.45 15.29; In8 4.24 5.55 15.44; In16 2.09 2.75 13.69; P20 4.18 7.32 13.66; H73 2.62 4.91 17.26; Cl74 3.44 6.06 17.94", "the path's end": "P4 2.09 4.16 15.95; P5 6.25 4.14 15.97; In7 0.00 5.39 15.31; In8 4.18 5.45 15.37; In16 2.08 2.86 13.75; P20 4.16 7.28 13.65; H73 3.16 6.12 18.18; Cl74 4.00 7.03 17.82"}, "run_times": ["relaxations with the learned potential PET-MAD and D3(BJ) (74 atoms): 25 s on 8 vCPUs (AMD EPYC).", "search for the step's paths with the learned potential PET-MAD and D3(BJ) (74 atoms): 305 s on 16 vCPUs (Intel Xeon).", "r²SCAN+rVV10 relaxation in our DFT code, with the learned potential PET-MAD choosing the steps, 3 runs (72 to 74 atoms): 44 to 58 s each on 16 vCPUs (AMD EPYC).", "r²SCAN+rVV10 single point in our DFT code, with a search for lower electronic states, 7 runs (72 to 74 atoms): 83 to 269 s each on 16 vCPUs (AMD EPYC, Intel Xeon, Intel Xeon 6975P-C).", "r²SCAN+rVV10 search for saddles and their ends in our DFT code, with the learned potential PET-MAD choosing the steps (74 atoms): 798 s on 16 vCPUs (Intel Xeon).", "r²SCAN+rVV10 relaxation of a molecule in our DFT code, with the learned potential PET-MAD choosing the steps (2 atoms): 27 s on 8 vCPUs (Intel Xeon).", "r²SCAN+rVV10 single point of a molecule in our DFT code, with a search for lower electronic states (2 atoms): 33 s on 8 vCPUs (Intel Xeon).", "rev-vdW-DF2 single point of a molecule in our DFT code, with a search for lower electronic states (2 atoms): 11 s on 8 vCPUs (AMD EPYC).", "RPBE single point of a molecule in our DFT code, with a search for lower electronic states (2 atoms): 8 s on 8 vCPUs (AMD EPYC).", "HSE06-D3(BJ) single point of a molecule in our DFT code, with a search for lower electronic states (2 atoms): 15 s on 8 vCPUs (Intel Xeon).", "ωB97M-V single point of a molecule in our DFT code, with a search for lower electronic states (2 atoms): 32 s on 8 vCPUs (AMD EPYC).", "rev-vdW-DF2 single point in our DFT code, with a search for lower electronic states (74 atoms): 58 s on 16 vCPUs (AMD EPYC).", "RPBE single point in our DFT code, with a search for lower electronic states (74 atoms): 110 s on 16 vCPUs (Intel Xeon).", "HSE06-D3(BJ) single point in our DFT code, with a search for lower electronic states (74 atoms): 20 s on one H100.", "ωB97M-V single point in our DFT code, with a search for lower electronic states (74 atoms): 58 s on one H100.", "rev-vdW-DF2 single points on 3 structures in our DFT code, with a search for lower electronic states (74 atoms): 154 s on 16 vCPUs (AMD EPYC).", "RPBE single points on 3 structures in our DFT code, with a search for lower electronic states (74 atoms): 238 s on 16 vCPUs (Intel Xeon).", "HSE06-D3(BJ) single points on 3 structures in our DFT code, with a search for lower electronic states (74 atoms): 57 s on one H100.", "ωB97M-V single points on 3 structures in our DFT code, with a search for lower electronic states (74 atoms): 155 s on one H100.", "r²SCAN+rVV10 force constants by finite differences in our DFT code, 4 runs (72 to 74 atoms): 323 to 1,026 s each on 16 vCPUs (AMD EPYC, Intel Xeon).", "r²SCAN+rVV10 force constants by finite differences in our DFT code (2 atoms): 33 s on 8 vCPUs (Intel Xeon)."]}